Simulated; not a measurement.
{"formula": "TlInTe2", "space_group": "I4/mcm", "property": "relaxed structure and ground state", "method": {"name": "r²SCAN", "program": "ABINIT 10.8.3", "in_general": "The crystal is relaxed with density functional theory in ABINIT, a plane-wave PAW code, using r²SCAN, a meta-GGA functional, with spin. DFT starts from a learned potential's guess (PET-MAD or PET-OMat) where that lies near the starting structure, and from the starting structure too where the guess goes far. A few collinear magnetic orders are tried wherever a moment survives, and the relaxation keeps the starting symmetry unless such an order lowers it. All this is at 0 K, for perfectly ordered crystals, without zero-point energy, spin–orbit coupling, a Hubbard U or long-range dispersion forces. ABINIT's PAW files are the JTH set, which was made with PBE.", "caveats": ["Spin–orbit coupling, which is left out, may narrow or close this gap. In our tests on 202 insulators with thallium, pooled over methods from PBE and r²SCAN to hybrids and G₀W₀, it took 0.15 eV off the gap in the median, and up to 1.0."]}, "values": {"volume_Å3_per_atom": 34.1, "density_g_per_cm3": 6.99, "formation_energy_eV_per_atom": -0.497, "band_gap_eV": 0.9, "least_direct_gap_eV": 1.07, "magnetic_order": "none"}, "structure": {"cell": {"a": 8.659, "c": 7.277}, "sites": [["Tl", "4a", 0, 0, 0.25], ["In", "4b", 0, 0.5, 0.25], ["Te", "8h", 0.1773, 0.6773, 0]], "relaxed_in": "r²SCAN", "starting_structure": "a measured one from the Crystallography Open Database", "before_relaxation": {"space_group": "I4/mcm", "cell": {"a": 8.478, "c": 7.185}, "sites": [["Tl", "4a", 0, 0, 0.25], ["In", "4b", 0, 0.5, 0.25], ["Te", "8h", 0.18, 0.68, 0]]}}, "measured": ["Measured at an unlisted temperature: a = 8.478 Å and c = 7.185 Å (Banys et al., Materials Letters 9, 269, 1990; COD 1537729). The relaxed volume is 5.7% larger. In the measured cell, the relaxed fractional coordinates put every atom within 0.04 Å of its measured place."], "notes_on_the_results": {"notes": ["Relaxed TlInTe₂: space group I4/mcm, 8 atoms in the primitive cell, 34.10 Å³ per atom, 6.99 g/cm³", "Neighbours: Tl has 2 Tl at 3.64 Å and 8 Te at 3.67 Å. In has 4 Te at 2.83 Å [InTe₄ tetrahedron, angles 100 to 114°]. Te has 2 In at 2.83 Å (80° apart) and 4 Tl at 3.67 Å. The shortest In–In distance is 3.64 Å.", "Formation energy: −0.497 eV per atom, from hcp Tl (space group P6_3/mmc), fcc In (space group Fm-3m) and trigonal Te (space group P3_121).", "Magnetism: no moments survive from a start with parallel spins.", "Band gap (r²SCAN): 0.90 eV, indirect, from the zone-boundary point k = (1, 0, 0) to a point near k = (0.5, 0.5, 0.26). The least direct gap is 1.07 eV, at a point near k = (1, 0, 0.07). Spin–orbit coupling, which is left out, may narrow or close this gap. In our tests on 202 insulators with thallium, pooled over methods from PBE and r²SCAN to hybrids and G₀W₀, it took 0.15 eV off the gap in the median, and up to 1.0. Here k is in the reciprocal axes of the conventional cell."]}, "run_times": {"this_calculation": ["ABINIT, r²SCAN single point (8 atoms, 3×3×3 k-mesh, spin-polarised, light settings): 76 s on 16 vCPUs (Intel Xeon).", "The learned potential PET-OMat, finite-difference Hessian to precondition DFT's relaxation, 2 runs (8 atoms): 8 to 9 s each on 4 vCPUs (AMD EPYC).", "ABINIT, r²SCAN relaxation, 2 runs (8 atoms): 3.7 min (3×3×3 k-mesh, 4 steps) and 5.2 min (72 k-points, 3 steps) on 16 vCPUs (Intel Xeon).", "ABINIT, r²SCAN single point with band energies (8 atoms, 72 k-points, bands at 78 k-points): 2.9 min on 16 vCPUs (Intel Xeon).", "Together these used 3.5 vCPU-hours."]}}